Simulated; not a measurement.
{"formula": "SrAl2O4", "space_group": "P2_1", "property": "an insulator's quasiparticle gap, as photoemission measures it", "method": {"name": "G₀W₀, starting from the crystal as relaxed in r²SCAN", "program": "dft", "settings": {"start": "PBE"}, "as_run": ["G₀W₀ from PBE, by the DFT code, on the structure that r²SCAN relaxed in the DFT code, with the screening's full dependence on frequency and without spin–orbit coupling or phonons."], "by_quantity": ["band gap, least direct gap: G₀W₀ from PBE"], "in_general": "One step of many-body perturbation theory corrects a starting functional's band edges for screened exchange and correlation. Excitons, phonons and spin–orbit coupling, which usually lower absorption edges, are left out. Started from r²SCAN it averaged 0.1 eV above 24 simple solids' measured gaps, and started from HSE06 0.3, scattering by 0.2. From r²SCAN, shallow filled d levels left gaps too narrow, by 1.4 eV in CuCl and 0.5 in ZnO, probably partly because our basis is incomplete. The DFT code calculates the quasiparticle levels. Our own scripts extrapolate them in plane waves and k-points, interpolate the corrections onto the crystal's denser bands, and for heavy atoms may estimate spin–orbit coupling from its effect in r²SCAN.", "caveats": ["One step of GW depends on its start. From PBE it usually leaves gaps too narrow, most with shallow filled d levels, or where it more than doubles PBE's gap."]}, "notes": ["G₀W₀ from PBE, by the DFT code, on the structure that r²SCAN relaxed in the DFT code, with the screening's full dependence on frequency and without spin–orbit coupling or phonons."], "structure": {"cell": {"a": 5.164, "b": 8.808, "c": 8.445, "beta": 93.5}, "sites": [["Sr", "2a", 0.199, 0, 0.0303], ["Sr", "2a", 0.2516, 0.9929, 0.4898], ["Al", "2a", 0.2, 0.323, 0.32], ["Al", "2a", 0.2222, 0.3247, 0.7082], ["Al", "2a", 0.2713, 0.6547, 0.2], ["Al", "2a", 0.2883, 0.662, 0.8099], ["O", "2a", 0.0623, 0.1985, 0.8287], ["O", "2a", 0.0979, 0.8276, 0.7941], ["O", "2a", 0.1016, 0.5093, 0.7322], ["O", "2a", 0.1181, 0.275, 0.5131], ["O", "2a", 0.3439, 0.5027, 0.3282], ["O", "2a", 0.3541, 0.6064, 0.0082], ["O", "2a", 0.4083, 0.1769, 0.2687], ["O", "2a", 0.4369, 0.8218, 0.2639]], "relaxed_in": "r²SCAN", "starting_structure": "a measured one from the Crystallography Open Database"}, "values": {"band_gap_by_G₀W₀_from_PBE_in_eV": 7.0, "least_direct_gap_by_G₀W₀_from_PBE_in_eV": 7.09, "excess_of_the_least_direct_gap_over_the_band_gap_by_G₀W₀_from_PBE_in_eV": 0.08}, "notes_on_the_results": {"notes": ["Band gap by G₀W₀: 7.00 eV, indirect, from the zone-boundary point k = (0.5, 0, 0) to Γ. The least direct gap is 7.09 eV, at Γ. Here k is in the reciprocal axes of the conventional cell.", "In PBE, G₀W₀'s two edge states lie 4.34 eV apart. With bare exact exchange in place of PBE's exchange and correlation they would lie 14.1 eV apart, so screening takes back 7.1 eV. The quasiparticles' weights Z are 0.78 at the top and 0.86 at the bottom.", "Convergence: 16 k-points, with the screening and the empty bands cut off at 100 eV, give an unconverged 6.41 eV. Extrapolating the mesh, from 8 and 16 points, changes that by −0.01 eV. Extrapolating the basis, by runs with harder PAW files and cutoffs of up to 260 eV on a coarser mesh, and by a remainder that is fitted to higher cutoffs in small cells, changes it by +0.60 eV. The numerical error is about ±0.10 eV, mostly from the basis.", "Spin–orbit coupling changes r²SCAN's gap by under 0.02 eV."], "on_the_method": {"caveats": ["The numerical error is about ±0.10 eV, mostly from the basis."], "uncertainty_of_the_calculation": {"band gap": "0.1 eV"}}}, "run_times": {"this_calculation": ["G₀W₀@PBE quasiparticle energies with their ground state, 3 runs (28 atoms): from 2.2 min (2 k-points, 1,957 bands, 165 eV screening cutoff) to 14 min (16 k-points, 951 bands, 100 eV screening cutoff) on 16 vCPUs, summing to 23 min.", "G₀W₀@PBE quasiparticle energies with their ground state, 2 runs (28 atoms, 2 k-points): 60 s (951 bands, 100 eV screening cutoff) and 2.5 min (1,049 bands, 105 eV screening cutoff) on 4 vCPUs (AMD EPYC).", "G₀W₀@PBE quasiparticle energies with their ground state (28 atoms, 2 k-points, 3,762 bands, 260 eV screening cutoff): 6.6 min on 60 vCPUs (AMD EPYC).", "r²SCAN single point with band energies (28 atoms, 24 k-points, bands at 4 k-points): 16 s on 4 vCPUs (AMD EPYC 9R45).", "r²SCAN+SOC single point with band energies (28 atoms, 24 k-points, with a search for the band edges over many further k-points): 34 s on 16 vCPUs (AMD EPYC).", "Together these used 13 vCPU-hours."]}}